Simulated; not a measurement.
{"formula": "Cu4GaSn", "space_group": "Cmcm", "property": "electric field gradients and quadrupole couplings", "method": {"name": "r²SCAN", "program": "dft", "known_error": "In our tests on 74 crystals, 83 quadrupole couplings of various elements lay typically 10% from the measured ones, and within 25% four times in five, though small ones can be far off."}, "notes": ["The gradients are for atoms at rest. Vzz is the tensor's principal value of largest size. A coupling is the size of eQVzz/h, for the isotope's tabulated quadrupole moment Q (Stone, IAEA, INDC(NDS)-0833, 2021). A site's number counts its element's sites in the structure's order.", "Spin–orbit coupling is left out, which can move the gradients at and beside Sn. In our tests it moved some heavy elements' by next to nothing, and Bi's in Bi₂Se₃ by over half.", "The remaining notes are on the crystal's structure and ground state.", "r²SCAN puts grey tin, the reference for Sn, about 0.1 eV per atom too far below white tin, the metal (against the real difference in Mehl et al., arXiv:2010.07168). So a metal's formation energy can be about 0.1 eV too high for each Sn atom, as our fit to measured intermetallics also finds, with a wide scatter. That changes its energy above the hull only where elemental Sn is a competing phase."], "caution": "Some of these results are doubtful; see the notes after them.", "structure": {"cell": {"a": 3.784, "b": 17.698, "c": 5.1}, "sites": [["Cu", "4a", 0, 0, 0], ["Cu", "4c", 0, 0.4263, 0.25], ["Cu", "8f", 0, 0.1414, 0.4996], ["Ga", "4c", 0, 0.5723, 0.25], ["Sn", "4c", 0, 0.2731, 0.25]], "relaxed_in": "r²SCAN", "starting_structure": "a calculated one from the Alexandria database"}, "values": {"sites": {"Cu1": {"Vzz_1e21_V_per_m2": -2.81, "asymmetry": 0.14, "Vzz_axis": "at 41° to its shortest bond (to Cu)", "isotope": "63Cu", "quadrupole_coupling_size_MHz": 14.9, "highest_NQR_line_MHz": 7.5}, "Cu2": {"Vzz_1e21_V_per_m2": -3.06, "asymmetry": 0.48, "Vzz_axis": "along a", "isotope": "63Cu", "quadrupole_coupling_size_MHz": 16.3, "highest_NQR_line_MHz": 8.44}, "Cu3": {"Vzz_1e21_V_per_m2": -2.39, "asymmetry": 0.08, "Vzz_axis": "at 61° to its shortest bond (to Cu)", "isotope": "63Cu", "quadrupole_coupling_size_MHz": 12.7, "highest_NQR_line_MHz": 6.37}, "Ga": {"Vzz_1e21_V_per_m2": 4.49, "asymmetry": 0.26, "isotope": "69Ga", "quadrupole_coupling_size_MHz": 18.6, "highest_NQR_line_MHz": 9.4}, "Sn": {"Vzz_1e21_V_per_m2": -14.7, "asymmetry": 0.15}}}, "ground_state": {"method": "r²SCAN", "program": "dft", "energy_above_hull_meV_per_atom": 27, "magnetic_order": "none"}, "notes_on_the_results": {"notes": ["At Cu2, a coarser mesh of k-points changes the gradient by 7%.", "By Löwdin's projections, Cu1's d orbitals hold 9.75 electrons, and dxy + dx²−y² − (dxz + dyz)/2 − dz² is −0.03, with z along the axis of Vzz; Cu2's d orbitals hold 9.74 electrons, and dxy + dx²−y² − (dxz + dyz)/2 − dz² is −0.05, with z along the axis of Vzz; Cu3's d orbitals hold 9.74 electrons, and dxy + dx²−y² − (dxz + dyz)/2 − dz² is −0.03, with z along the axis of Vzz. These counts move charge from anions to cations, so they compare only between sites with like neighbours, and to about 0.03 electron. A positive imbalance makes Vzz more positive, but uneven p orbitals, which aren't counted, often outweigh it.", "At Ga and Sn, a coarser mesh of k-points may change the gradient by up to a quarter, or by 0.04 × 10²¹ V/m² where it is small."]}, "run_times": {"this_property": ["r²SCAN single point with electric field gradients, 2 runs (12 atoms): 19 s (560 k-points) and 22 s (1,188 k-points) on 16 vCPUs (AMD EPYC).", "r²SCAN single point (12 atoms, 560 k-points): 19 s on 16 vCPUs (AMD EPYC).", "Together these used 16 vCPU-minutes."]}}